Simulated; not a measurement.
{"formula": "BaSiO3", "space_group": "R-3m", "property": "spin–orbit splittings at the band edges", "method": {"name": "r²SCAN with spin–orbit coupling", "program": "dft", "known_error": "In our tests on 11 semiconductors with no atom heavier than tellurium, r²SCAN's split-off energies were typically 5% under the measured ones (in Carrier and Wei, arXiv:cond-mat/0403409), while its gaps are usually too narrow, and its spin splittings have had only one test against measurement (Sakano et al., arXiv:1205.3005)."}, "notes": ["The bands, and so the gap, were made self-consistent with spin–orbit coupling, with no atom moved.", "The crystal has an inversion, which with time reversal keeps every level twofold, so no band's spins are split.", "Coordinates of k are in the reciprocal axes of the conventional cell.", "The remaining notes are on the crystal's structure and ground state.", "A real form can lie above another if it is made at high pressure or temperature. DFT can also misrank two forms, as r²SCAN puts rutile above anatase, and hcp Co above bcc.", "The gap in r²SCAN is typically 20 to 30% too narrow, by our tests."], "structure": {"cell": {"a": 5.552, "c": 19.966}, "sites": [["Ba", "3a", 0, 0, 0], ["Ba", "6c", 0, 0, 0.2135], ["Si", "3b", 0, 0, 0.5], ["Si", "6c", 0, 0, 0.3805], ["O", "9e", 0.5, 0, 0], ["O", "18h", 0.1413, 0.8587, 0.5583]], "relaxed_in": "r²SCAN", "starting_structure": "a calculated one from the Materials Project"}, "values": {"r²SCAN_gap_without_the_coupling_eV": 4.33, "r²SCAN_gap_with_the_coupling_eV": 4.33, "valence_top_at": "zone-boundary point k = (0, 0, 1.5)", "conduction_bottom_at": "Γ", "valence_spin_splitting_meV": 0, "valence_spin_splitting_coefficient_α_eV_Å": 0, "conduction_spin_splitting_meV": 0, "conduction_spin_splitting_coefficient_α_eV_Å": 0}, "ground_state": {"method": "r²SCAN", "program": "dft", "energy_above_hull_meV_per_atom": 256, "magnetic_order": "none"}, "notes_on_the_results": {"notes": ["Without the coupling, neither edge is a threefold level that lies clear of the other bands, so no split-off energy is given.", "The remaining notes are on the crystal's structure and ground state.", "The crystal lies 256 meV per atom above another structure of this formula, one from the Materials Project in space group C2/c."]}, "run_times": {"this_property": ["r²SCAN+SOC single point with band energies (15 atoms, 4×4×4 k-mesh, with a search for the band edges): 80 s on 16 vCPUs (Intel Xeon)."]}}